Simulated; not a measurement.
{"formula": "SrIrPtAl5", "space_group": "Imm2", "property": "Bader charges", "method": {"name": "r²SCAN, with Bader's analysis of the density", "program": "our DFT code", "known_error": "In our tests on over 100 crystals, our DFT code's and VASP's mean charges of an element differed by 0.01 e in the median, and by about 0.3 e at most, in perchlorates, where our DFT code's match a calculation with all the electrons."}, "notes": ["Sites are numbered by element in the order of the structure's list, and are given only where an element's atoms differ by 0.05 e or more.", "A Bader charge is not an oxidation state: in a salt it's usually smaller, and in an alloy it also counts how the atoms share the space.", "Our own script averages the atoms' charges, and gives any maximum of the density on a bond between two like atoms of a non-metal or metalloid to those atoms.", "Electrons between the atoms, as in an electride, count as an atom's unless the density has a maximum there.", "The values leave out spin–orbit coupling."], "values": {"mean_charges_e": {"Sr": 1.38, "Ir": -4.62, "Pt": -4.18, "Al": 1.48}, "charges_of_unlike_sites_e": {"Al1": 1.61, "Al2": 1.52, "Al3": 1.39}, "mean_basin_volumes_Å3": {"Sr": 19.0, "Ir": 40.7, "Pt": 39.0, "Al": 10.7}}, "structure": {"cell": {"a": 4.109, "b": 7.325, "c": 10.104}, "sites": [["Sr", "2a", 0, 0, 0], ["Ir", "2b", 0, 0.5, 0.2317], ["Pt", "2b", 0, 0.5, 0.7628], ["Al", "2b", 0, 0.5, 0.9986], ["Al", "4d", 0, 0.1864, 0.6613], ["Al", "4d", 0, 0.1923, 0.3381]], "relaxed_in": "r²SCAN", "starting_structure": "a calculated one from the Open Quantum Materials Database"}, "ground_state": {"method": "r²SCAN", "program": "our DFT code", "energy_above_hull_meV_per_atom": 32, "magnetic_order": "none"}, "run_times": {"this_property": ["Our DFT code, r²SCAN single point with Bader charges (8 atoms, 576 k-points): 31 s on 4 vCPUs (AMD EPYC)."]}}